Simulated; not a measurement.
{"material": "Hf0.5Zr0.5O2 with uncompensated vacancies on 3.12% of the O sites, as a (001) film at +2% biaxial strain", "series": ["Hf0.5Zr0.5O2 with n uncompensated anion vacancies, in a cell of 32 formula units, as a (001) film at +2% strain: the number n changes", "Hf0.5Zr0.5O2 with 2 uncompensated anion vacancies, in a cell of 32 formula units, as a (001) film: the strain changes", "Fluorite oxides with 2 uncompensated anion vacancies, in a cell of 32 formula units, as a (001) film at +2% strain: the host changes"], "method": "Plane-wave PAW DFT in our DFT code, with static nuclei, in a neutral periodic cell of 32 formula units, Hf16Zr16O62. Structures were searched with the learned potential PET-MAD, which also proposed the steps, and relaxed on r²SCAN+rVV10's forces at the k-point (¼, ¼, ¼). Values in r²SCAN, PBEsol and LDA are each relaxed again in that functional, on its own lattice, and HSE06's are single points on the r²SCAN+rVV10 structures. Energies, gaps and charges are taken on four k-points that include Γ, after a search for lower electronic states, which also tries spin in the main method, and in the others if the gap is narrow. A gap is between the last filled and the first empty level there, a defect's included. The smooth cutoff is centred at 570 eV, or 510 eV in HSE06. The film is a bulk cell with no surfaces, whose plane is held at this strain from the same composition's stress-free polar phase (positive is tensile). It can stretch and shear out of that plane. The polar phase's long axis is a, its polar and spacer layers alternate along b, and its polar axis is c. Space groups are those of the pure oxides. The starting state was tested for a plateau by relaxing its atoms further, towards 0.001 eV/Å, and then its cell if they moved, and any fall of over 0.5 meV per formula unit was kept. The reversed states and any minimum on a route weren't tested so. The cations are in one fixed quasi-random arrangement. Coordinations are Hoppe's effective ones, with their weighted bond lengths. The dopants' and vacancies' sites aren't searched again in the reversed state, so it can differ in energy. Uniform reversal is a climbing elastic band on which the rows of anions along c are held in step, as is the ions' net shift along a and b. The atoms are otherwise free. A barrier is its top over the starting state. That top wasn't tested for a second unstable direction, so a lower way may lie beside it. The polarisation is half the charge that a reversal moves along c, by Berry phases. Those phases, and the images' and the reversed state's energies, are at (¼, ¼, ¼). The steepest slope is the field along c at which the band's own path would run downhill throughout. Nothing is relaxed in a field, so it only estimates the intrinsic coercive field. Real films switch by nuclei and moving walls, at lower fields. The free path holds no atoms, and its barrier depends on the cell's size. It was searched with PET-MAD, on which its way between the saddles rests. The other methods have only the saddle that is highest in the main one. PET-MAD would relax an uncompensated vacancy as a charged one, so it searched with those filled, and DFT refined the summits with them empty. So a path that begins at such a vacancy wasn't looked for.", "known_errors": ["The checks against measurements give mean differences, for r²SCAN+rVV10 unless another method is named. Our marks were set beforehand. A value's is in brackets, and changes between compositions or stresses have to be within 50% of their size, with 80% going the right way.", "The polarisation by the tetragonal route, against spontaneous ones inferred from Y-doped HfO2 films: 12% off on 3 values (mark 20%). This met our marks.", "That polarisation, against √3 times the remanent one of (111) HfO2 films with Ce, Y or Zr: 2.1 times as large on 5 values (mark 20%); the changes are 46% off; 2 of 2 go the right way. This missed our marks. A remanent value counts only the part of a film that is polar and switches.", "The steepest slope of a uniform reversal's energy against its polarisation, on the route where it's least, against the coercive fields along c of (111) HfO2 films with Ce, Y or Zr: 7.7 times as large on 5 values (mark 50%). This missed our marks. Films switch by nuclei and moving walls.", "Barriers have no measured values. Other dopants weren't checked, nor the effects of vacancies or strain.", "VASP's r²SCAN+rVV10 differs by 4% on 22 barriers (of 74 meV per formula unit on average).", "In undoped crystals, on 24 barriers (of 106 meV per formula unit on average), the differences from the RPA are 5% for r²SCAN+rVV10, 7% for r²SCAN, 5% for PBEsol, 9% for LDA and 12% for HSE06.", "The free path is searched twice, the second time harder, and the lower sound one is kept. ", "Our DFT code warns that the Berry phases' mesh is coarse, but 2×2×4 k-points changed 15 polarisations by 0.3% at most.", "Another quasi-random arrangement of the dopants changed 48 uniform barriers by 11% on average, and 37 meV per formula unit at most."], "doubts": ["Some of these results are doubtful; see the notes after them."], "starting_state": {"r²SCAN+rVV10": {"a_b_c_A": [5.352, 5.142, 4.981], "angles_deg": [89.9, 90.1, 90.0], "volume_per_cation_site_A3": 34.27, "by_element": {"Hf": {"coordination": 6.6, "bond_A": 2.145, "bader_charge_e": 2.72}, "Zr": {"coordination": 6.3, "bond_A": 2.154, "bader_charge_e": 2.56}, "O": {"coordination": 3.4, "bond_A": 2.149, "bader_charge_e": -1.36}}, "mean_anion_shifts_from_fluorite_A": {"tetragonal_along_a": 0.385, "polar_along_c": 0.29, "antipolar_along_c": 0.29}, "mean_stress_in_the_plane_GPa": 8.4}, "gap_eV": {"r²SCAN+rVV10": 1.66, "HSE06": 2.27}}, "uniform_reversal": {"by the tetragonal structure": {"motion": "The threefold oxygens go back through their fluorite sites, and the same layers end polar.", "barrier_meV_per_formula_unit": null, "polarisation_uC_per_cm2": {"r²SCAN+rVV10": 49.4, "r²SCAN": 46.3, "PBEsol": 50.3, "LDA": 54.0}, "reversed_state's_energy_meV_per_formula_unit": {"r²SCAN+rVV10": 0.9, "r²SCAN": 0.9, "PBEsol": 0.8, "LDA": 0.8}, "no_field": "The r²SCAN+rVV10 band left this route.", "r²SCAN+rVV10": {"tetragonal_minimum": "none, so the band may pass by other structures", "note": "A structure on the way lies below both polar states, so they're only metastable against it.", "anions'_mean_travel_against_the_cations_A": 0.58, "effective_charge_of_an_anion_over_that_travel_e": -1.88, "images": {"charge_switched_uC_per_cm2": [0.0, 7.5, 14.5, 20.1, 29.8, 39.9, 47.0, 48.6, 48.7, 50.0, 50.7, 49.9, 51.6, 52.4, 55.9, 66.4, 74.6, 78.6, 87.2, 98.8], "energy_meV_per_formula_unit": [0.0, 15.1, 24.0, 10.4, 8.0, -15.7, -48.8, -35.6, 5.6, 55.3, 76.0, 64.9, 12.8, -20.3, 12.5, 31.7, 33.3, 47.2, 29.5, 0.9], "largest_force_left_eV_per_A": 2.94}}, "top": {"r²SCAN+rVV10": {"a_b_c_A": [5.352, 5.142, 5.03], "angles_deg": [89.6, 93.5, 90.0], "volume_per_cation_site_A3": 34.54, "by_element": {"Hf": {"coordination": 5.8, "bond_A": 2.11, "bader_charge_e": 2.69}, "Zr": {"coordination": 5.8, "bond_A": 2.14, "bader_charge_e": 2.58}, "O": {"coordination": 3.0, "bond_A": 2.125, "bader_charge_e": -1.36}}, "mean_anion_shifts_from_fluorite_A": {"tetragonal_along_a": 0.342, "polar_along_c": -0.011, "antipolar_along_c": -0.033}, "mean_stress_in_the_plane_GPa": 6.1}, "gap_eV": {"r²SCAN+rVV10": 1.04, "HSE06": 1.63}}}, "with the layers changing roles": {"motion": "The spacer layers turn polar as the polar ones turn into spacers. Halfway is the Pbcn structure, or the tetragonal one where the antipolar shift vanishes.", "barrier_meV_per_formula_unit": null, "polarisation_uC_per_cm2": {"r²SCAN+rVV10": 47.7, "r²SCAN": 44.7, "PBEsol": 48.7, "LDA": 52.4}, "steepest_slope_as_a_field_there_and_back_MV_per_cm": {"PBEsol": [30.0, 21.6], "LDA": [32.1, 22.7]}, "reversed_state's_energy_meV_per_formula_unit": {"r²SCAN+rVV10": 19.7, "r²SCAN": 19.1, "PBEsol": 18.7, "LDA": 18.5}, "no_field": "In r²SCAN+rVV10 and r²SCAN the band takes another way, or is too irregular for one.", "antipolar_shift_near_halfway_A": {"r²SCAN+rVV10": 0.26, "r²SCAN": 0.26, "PBEsol": 0.26, "LDA": 0.26}, "r²SCAN+rVV10": {"note": "A structure on the way lies below both polar states, so they're only metastable against it.", "anions'_mean_travel_against_the_cations_A": 0.546, "effective_charge_of_an_anion_over_that_travel_e": -1.93, "images": {"charge_switched_uC_per_cm2": [0.0, 0.1, 4.2, 9.0, 13.1, 16.8, 20.2, 25.2, 24.8, 30.8, 38.0, 43.5, 46.6, 50.0, 52.4, 56.1, 61.3, 66.5, 72.3, 76.8, 78.0, 80.1, 83.2, 86.9, 91.2, 95.5], "energy_meV_per_formula_unit": [0.0, 46.1, 45.8, 26.2, 24.6, 24.3, 28.0, 49.3, 15.4, 7.7, -9.9, -31.0, -43.8, -44.2, -30.0, -9.0, 13.7, 25.5, 26.9, 26.0, 27.0, 32.4, 36.3, 33.7, 25.2, 19.7], "largest_force_left_eV_per_A": 2.75}}, "top": {"r²SCAN+rVV10": {"a_b_c_A": [5.352, 5.142, 5.044], "angles_deg": [89.9, 94.4, 90.0], "volume_per_cation_site_A3": 34.6, "by_element": {"Hf": {"coordination": 6.4, "bond_A": 2.128, "bader_charge_e": 2.71}, "Zr": {"coordination": 6.2, "bond_A": 2.143, "bader_charge_e": 2.56}, "O": {"coordination": 3.3, "bond_A": 2.139, "bader_charge_e": -1.36}}, "mean_anion_shifts_from_fluorite_A": {"tetragonal_along_a": 0.415, "polar_along_c": 0.168, "antipolar_along_c": 0.314}, "mean_stress_in_the_plane_GPa": 4.6}, "gap_eV": {"r²SCAN+rVV10": 0.39, "HSE06": 0.8}}}, "across the cation planes": {"motion": "The threefold oxygens go on through a plane of cations, by the Pbcm structure. That moves charge the opposite way to the other two routes.", "barrier_meV_per_formula_unit": {"r²SCAN+rVV10": 122.1, "r²SCAN": 143.7, "PBEsol": 122.7, "LDA": 105.1, "HSE06": 164.5}, "polarisation_uC_per_cm2": {"r²SCAN+rVV10": 67.4, "r²SCAN": 69.8, "PBEsol": 66.6, "LDA": 64.8}, "steepest_slope_as_a_field_there_and_back_MV_per_cm": {"r²SCAN+rVV10": [12.9, 12.9], "r²SCAN": [14.4, 14.4], "PBEsol": [13.2, 13.1], "LDA": [12.1, 12.0]}, "reversed_state's_energy_meV_per_formula_unit": {"r²SCAN+rVV10": 0.1, "r²SCAN": -0.1, "PBEsol": 0.8, "LDA": 1.0}, "r²SCAN+rVV10": {"anions'_mean_travel_against_the_cations_A": 0.709, "effective_charge_of_an_anion_over_that_travel_e": -2.1, "images": {"charge_switched_uC_per_cm2": [0.0, 7.4, 17.3, 30.8, 48.2, 67.3, 86.1, 103.4, 117.8, 127.4, 134.7], "energy_meV_per_formula_unit": [0.0, 6.8, 29.1, 66.5, 105.4, 121.9, 105.7, 67.3, 28.0, 6.5, 0.1], "largest_force_left_eV_per_A": 0.08}}, "top": {"r²SCAN+rVV10": {"a_b_c_A": [5.352, 5.142, 4.764], "volume_per_cation_site_A3": 32.78, "by_element": {"Hf": {"coordination": 6.4, "bond_A": 2.145, "bader_charge_e": 2.71}, "Zr": {"coordination": 6.2, "bond_A": 2.161, "bader_charge_e": 2.54}, "O": {"coordination": 3.2, "bond_A": 2.145, "bader_charge_e": -1.35}}, "mean_anion_shifts_from_fluorite_A": {"tetragonal_along_a": 0.393, "polar_along_c": 0.616, "antipolar_along_c": 0.615}, "mean_stress_in_the_plane_GPa": 8.0}, "gap_eV": {"r²SCAN+rVV10": 1.86, "HSE06": 2.48}}}}, "lowest_free_path_found": {"search": "PET-MAD relaxed 14 paths, towards 3 reversed states. The one that was kept, by its r²SCAN+rVV10 top, began as the route by the tetragonal structure, taken as a moving front. It has 4 high summits in PET-MAD, of which r²SCAN+rVV10 refined 4.", "barrier_meV_per_formula_unit": {"r²SCAN+rVV10": 27.8, "LDA": 29.6, "HSE06": 4.2}, "PET-MAD": {"deepest_well_on_the_way_under_both_polar_states_meV_per_formula_unit": 76}, "r²SCAN+rVV10": {"barrier_eV_per_cell": 0.89, "barrier_over_the_lowest_uniform_one": 0.23, "rows_of_oxygen_at_the_top": {"under a fifth of the way": 0, "on their way": 8, "over four fifths of the way": 0}}, "top": {"r²SCAN+rVV10": {"a_b_c_A": [5.352, 5.142, 5.099], "angles_deg": [89.6, 97.9, 90.0], "volume_per_cation_site_A3": 34.74, "by_element": {"Hf": {"coordination": 6.1, "bond_A": 2.111, "bader_charge_e": 2.68}, "Zr": {"coordination": 5.9, "bond_A": 2.124, "bader_charge_e": 2.57}, "O": {"coordination": 3.1, "bond_A": 2.119, "bader_charge_e": -1.35}}, "mean_anion_shifts_from_fluorite_A": {"tetragonal_along_a": 0.383, "polar_along_c": -0.005, "antipolar_along_c": 0.1}, "mean_stress_in_the_plane_GPa": 1.8}, "gap_eV": {"r²SCAN+rVV10": 1.33, "HSE06": 1.95}}}, "changes": {"from": "Hf0.5Zr0.5O2 with uncompensated vacancies on 3.12% of the O sites, as a (001) film at 0% biaxial strain", "the barrier to uniform reversal across the cation planes, in meV per formula unit": {"r²SCAN+rVV10": -6.9, "r²SCAN": -1.6, "PBEsol": -8.3, "LDA": -16.6, "HSE06": -0.4, "methods_agree_on_the_sign": "too close to tell"}, "the barrier on the lowest free path found, in meV per formula unit": {"methods_agree_on_the_sign": "yes among these, but there is no value in r²SCAN, PBEsol and LDA", "note": "In the other case the free path's top may not be its true saddle. The two paths lead to different reversed states, by different routes, which the methods can rank differently."}, "the polarisation that reverses across the cation planes, in μC/cm²": {"r²SCAN+rVV10": 1.9, "r²SCAN": 2.8, "PBEsol": 1.5, "LDA": 0.2, "methods_agree_on_the_sign": "too close to tell"}}, "r²SCAN+rVV10_structure_at_the_top_across_the_cation_planes": {"cell_A": [[10.705, 0.0, 0.0], [0.0, 10.283, 0.0], [-0.001, 0.004, 9.529]], "fractional_positions": {"Hf": "0.0144 0.0093 0.9732; 0.0167 0.0104 0.4805; 0.9822 0.2421 0.7275; 0.0189 0.5086 0.4843; 0.9849 0.7375 0.2271; 0.2657 0.2410 0.4773; 0.2656 0.7397 0.4797; 0.4846 0.2410 0.2266; 0.4838 0.2406 0.7275; 0.5178 0.5089 0.9769; 0.5141 0.5100 0.4774; 0.4845 0.7394 0.2269; 0.7330 0.0111 0.7228; 0.7648 0.2393 0.9762; 0.7661 0.2425 0.4769; 0.7655 0.7395 0.9731", "Zr": "0.9857 0.2406 0.2258; 0.0143 0.5079 0.9679; 0.9809 0.7471 0.7233; 0.2341 0.0078 0.2261; 0.2333 0.0089 0.7272; 0.2665 0.2417 0.9746; 0.2341 0.5092 0.2227; 0.2353 0.5065 0.7316; 0.2670 0.7426 0.9719; 0.5168 0.0085 0.9774; 0.5150 0.0093 0.4767; 0.4849 0.7419 0.7271; 0.7356 0.0076 0.2292; 0.7345 0.5093 0.2305; 0.7320 0.5065 0.7222; 0.7665 0.7446 0.4819", "O": "0.1245 0.1461 0.1004; 0.1254 0.1473 0.3524; 0.1238 0.1520 0.6015; 0.1226 0.1503 0.8513; 0.0547 0.4256 0.2253; 0.1950 0.4247 0.4808; 0.0502 0.4295 0.7288; 0.1959 0.4280 0.9729; 0.1222 0.6505 0.0890; 0.1255 0.6489 0.3522; 0.1244 0.6488 0.6118; 0.0548 0.9210 0.2255; 0.1952 0.9246 0.4818; 0.0505 0.9340 0.7263; 0.1945 0.9266 0.9704; 0.3758 0.1025 0.1020; 0.3745 0.1038 0.3515; 0.3742 0.1038 0.6017; 0.3758 0.1008 0.8518; 0.3042 0.3258 0.2250; 0.4438 0.3263 0.4759; 0.3031 0.3199 0.7305; 0.4468 0.3247 0.9760; 0.3771 0.6017 0.1007; 0.3742 0.6021 0.3515; 0.3748 0.6025 0.6014; 0.3762 0.6008 0.8518; 0.3051 0.8243 0.2261; 0.4438 0.8246 0.4776; 0.3006 0.8211 0.7284; 0.4479 0.8242 0.9735; 0.6257 0.1492 0.1026; 0.6248 0.1515 0.3520; 0.6246 0.1521 0.6019; 0.6254 0.1480 0.8516; 0.5546 0.4256 0.2256; 0.6951 0.4271 0.4781; 0.5506 0.4256 0.7259; 0.6961 0.4239 0.9775; 0.6256 0.6497 0.1014; 0.6227 0.6486 0.3525; 0.6242 0.6474 0.6013; 0.6253 0.6471 0.8516; 0.5548 0.9244 0.2288; 0.6969 0.9320 0.4784; 0.5528 0.9279 0.7234; 0.6960 0.9228 0.9777; 0.8751 0.1010 0.1011; 0.8772 0.1025 0.3532; 0.8745 0.1030 0.6016; 0.8724 0.1002 0.8506; 0.8052 0.3246 0.2305; 0.9447 0.3276 0.4837; 0.8017 0.3221 0.7236; 0.9445 0.3210 0.9696; 0.8739 0.6036 0.1016; 0.8776 0.6005 0.3650; 0.8748 0.6031 0.8395; 0.8080 0.8238 0.2320; 0.9478 0.8250 0.4847; 0.7981 0.8245 0.7210; 0.9439 0.8246 0.9685"}}, "notes_on_the_results": {"doubts": ["A force of 1.79 eV/Å is left in the top of the route by the tetragonal structure, so its energy isn't given.", "In r²SCAN, PBEsol and LDA, the top of the route by the tetragonal structure didn't settle, so it has no value there.", "In r²SCAN+rVV10 the band by the tetragonal structure falls into another phase, and has its top between two forms of that, so its top isn't counted as this route's barrier, and nor are the other methods'.", "In images of the route by the tetragonal structure, our DFT code warned of no_initial_moments.", "A force of 2.65 eV/Å is left in the top of the route with the layers changing roles, so its energy isn't given.", "In r²SCAN, the top of the route with the layers changing roles didn't settle, so it has no value there.", "The search for electronic states lowered the top of the route with the layers changing roles by 0.15 eV a cell in r²SCAN+rVV10 and 0.20 eV a cell in HSE06. The lower energy is used, but the atoms weren't relaxed again in that state.", "In r²SCAN and PBEsol no saddle was found near the free path's top, so it has no value there.", "In PET-MAD the free path passes through a structure 76 meV per formula unit below both polar states. The barrier that is given counts from the start, and the climb out of that structure is larger.", "On the free path HSE06 has only a point at the r²SCAN+rVV10 top, and is much lower there. Its own top may lie elsewhere on that path and be higher.", "The free path's top lies at 0.43 eV a cell in PET-MAD and 0.88 in r²SCAN+rVV10, where an atom has moved 0.45 Å from the path. So the search is a poor guide here, and it wasn't tested that this saddle still joins the two states."]}, "run_times": ["tighter r²SCAN+rVV10 relaxations of the phases in our DFT code, 5 runs (94 atoms): 64 to 163 s each on 8 vCPUs (AMD EPYC 9755, Intel Xeon).", "one route's r²SCAN+rVV10 relaxations and elastic bands in our DFT code, with starts and steps from PET-MAD, 3 runs (94 atoms): 1,421 to 11,996 s each on 8 vCPUs (AMD EPYC 9755).", "a search for paths with PET-MAD, and its r²SCAN+rVV10 saddles in our DFT code, 2 runs (94 atoms): 1,951 to 2,536 s each on 16 vCPUs (AMD EPYC 9755, Intel Xeon 6975P-C).", "r²SCAN+rVV10 single points in our DFT code, with a search for lower electronic states and Bader charges (94 atoms): 4,821 s on 8 vCPUs (AMD EPYC 9755).", "the phases, bands and saddle relaxed again in r²SCAN, in our DFT code, with steps from PET-MAD (94 atoms): 23,371 s on 8 vCPUs (AMD EPYC 9755).", "tighter r²SCAN relaxations of the phases in our DFT code (94 atoms): 280 s on 8 vCPUs (AMD EPYC 9755).", "r²SCAN single points in our DFT code, with a search for lower electronic states (94 atoms): 1,663 s on 8 vCPUs (AMD EPYC 9755).", "the phases, bands and saddle relaxed again in PBEsol, in our DFT code, with steps from PET-MAD (94 atoms): 14,579 s on 8 vCPUs (AMD EPYC 9755).", "tighter PBEsol relaxations of the phases in our DFT code (94 atoms): 181 s on 8 vCPUs (AMD EPYC 9755).", "PBEsol single points in our DFT code, with a search for lower electronic states (94 atoms): 207 s on 8 vCPUs (AMD EPYC 9755).", "the phases, bands and saddle relaxed again in LDA, in our DFT code, with steps from PET-MAD (94 atoms): 11,149 s on 8 vCPUs (AMD EPYC 9755).", "tighter LDA relaxations of the phases in our DFT code (94 atoms): 177 s on 8 vCPUs (AMD EPYC 9755).", "LDA single points in our DFT code, with a search for lower electronic states (94 atoms): 269 s on 8 vCPUs (AMD EPYC 9755).", "HSE06 single points in our DFT code, with a search for lower electronic states (94 atoms): 220 s on one H100.", "r²SCAN+rVV10 single points in our DFT code, with a search for lower electronic states and Berry phases (94 atoms): 7,539 s on 8 vCPUs (AMD EPYC 9755).", "r²SCAN single points in our DFT code, with a search for lower electronic states and Berry phases (94 atoms): 6,893 s on 8 vCPUs (AMD EPYC 9755).", "PBEsol single points in our DFT code, with a search for lower electronic states and Berry phases (94 atoms): 1,133 s on 8 vCPUs (AMD EPYC 9755).", "LDA single points in our DFT code, with a search for lower electronic states and Berry phases (94 atoms): 1,317 s on 8 vCPUs (AMD EPYC 9755)."]}